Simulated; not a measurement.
{"formula": "CaSnI4", "space_group": "P2/m", "property": "band gap", "method": {"name": "HSE06, without phonons or spin–orbit coupling, but for the values that name the coupling", "program": "dft", "known_error": "In our tests on 31 oxides and halides of Zn, Cd, Ga, In, Ge, Sn or Sb, HSE06's gap was nearly always narrower than the measured one, by 0.55 eV on average."}, "notes": ["HSE06's band edges were sought on its k-mesh, at points where the ground state's bands lie at or near their edges, and where its own levels pointed to a narrower gap. So a place that symmetry doesn't fix is usually taken from those bands, and is only rough.", "The change that spin–orbit coupling makes to the gap is from HSE06 made self-consistent with it.", "Coordinates of k are in the reciprocal axes of the conventional cell."], "values": {"band_gap_eV": 3.03, "gap_type": "indirect", "valence_top_at": "zone-boundary point k = (0, 0, 0.5)", "conduction_bottom_at": "near k = (0.07, 0, 0)", "least_direct_gap_eV": 3.14, "least_direct_gap_at": "zone-boundary point k = (0, 0, 0.5)", "band_gap_with_spin_orbit_eV": 2.83, "least_direct_gap_with_spin_orbit_eV": 2.95}, "structure": {"cell": {"a": 6.968, "b": 4.469, "c": 7.818, "beta": 90.4}, "sites": [["Ca", "1a", 0, 0, 0], ["Sn", "1f", 0, 0.5, 0.5], ["I", "2m", 0.2601, 0, 0.3282], ["I", "2n", 0.2559, 0.5, 0.8382]], "relaxed_in": "r²SCAN+rVV10", "starting_structure": "a calculated one from the Alexandria database"}, "ground_state": {"method": "r²SCAN+rVV10", "program": "dft", "energy_above_hull_meV_per_atom": 0, "band_gap_eV": 2.64, "band_gap_with_spin_orbit_eV": 2.47, "magnetic_order": "none"}, "run_times": {"this_property": ["HSE06 single point with band energies, 2 runs (6 atoms): 14 s (18 k-points, bands at 2 k-points) and 24 s (48 k-points, bands at 8 k-points) on 16 vCPUs (Intel Xeon).", "HSE06+SOC single point with band energies (6 atoms, 18 k-points, bands at 2 k-points): 52 s on 16 vCPUs (Intel Xeon).", "Together these used 24 vCPU-minutes."]}}